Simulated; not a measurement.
{"formula": "Sc4SiSe2", "space_group": "Cmcm", "property": "magnetic moments under pressure", "method": {"name": "r²SCAN, from cells of slightly less and more volume with the shape and atoms relaxed, at 0 K", "program": "dft", "known_error": "In our tests of r²SCAN on three strongly magnetic metals, the net moment's fall with pressure was within 12% of the measured one in two of them, but three times too small in YFe₂, and in 29 crystals whose d ln m/d ln V was 1 or more, another meta-GGA found no magnetic order in half, and typically differed by a factor of two in the rest."}, "caution": "The crystal's structure or ground state is in some doubt; see the notes after the results.", "structure": {"cell": {"a": 3.803, "b": 12.415, "c": 12.505}, "sites": [["Sc", "4a", 0, 0, 0], ["Sc", "4c", 0, 0.454, 0.25], ["Sc", "8f", 0, 0.2793, 0.6292], ["Si", "4c", 0, 0.1058, 0.25], ["Se", "8f", 0, 0.362, 0.0631]], "relaxed_in": "r²SCAN", "starting_structure": "a calculated one from the Alexandria database"}, "values": {"log_moment_slope_with_log_volume": 2.3, "hydrostatic_bulk_modulus_GPa": 83.3}, "ground_state": {"method": "r²SCAN", "program": "dft", "energy_above_hull_meV_per_atom": 89, "magnetic_order": "ferromagnetic", "kind_of_order_is_decided_in_this_method": false}, "notes_on_the_results": {"notes": ["With 2% less and more volume (steps of 0.02 in ln V), and the shape and atoms relaxed, in the same magnetic order, the pressure changes by +1.74 and −1.60 GPa, which is a bulk modulus of 83.3 GPa. Each 1% of volume changes a by 0.32%, b by 0.37% and c by 0.30%.", "The integral of the spin density's size, which is 0.10 μB per atom, changes by −4.56% when squeezed and by +4.65% when stretched, so d ln m/d ln V is 2.30. The net moment changes by −0.028 and +0.028 μB per formula unit.", "The remaining notes are on the crystal's structure and ground state.", "The magnetic order is undecided, since the lowest states are too close to rank with confidence. DFT often gives a metal weak moments that the real one lacks, so this one's may not be real."]}, "run_times": {"this_property": ["r²SCAN relaxation in a fixed cell, 6 runs (14 atoms, 324 k-points, spin-polarised): from 49 s (2 steps) to 2.5 min (4 steps) on 16 vCPUs, summing to 8.9 min."]}}